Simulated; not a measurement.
{"material": "amorphous Hf₆₁Zr₃₉ oxide", "family": "amorphous high-κ oxides", "design": {"base": "Zr", "second": "Hf", "second_percent": 61, "third": null, "third_percent": 0, "fourth": null, "fourth_percent": 0, "nitrogen": 0}, "nominal_atomic_percent": {"Hf": 20.33, "O": 66.67, "Zr": 13.0}, "method": "One cell of this glass, which learned potentials quenched from the melt and DFT then relaxed. One cell's values scatter about the glass's. Springs kept the hot anions from pairing. So fast a quench leaves more disorder than a real glass has, and the composition may really crystallise or unmix. VASP then calculated the cells in r²SCAN+rVV10 at one k-point, without spin. A cell counts as relaxed if no force is over 0.15 eV/Å. A learned potential proposes how the ions follow a strain or a field, and directions in which it slides are pinned. That can leave one cell's modulus a fifth too high. The moduli are Voigt's averages, an upper bound. Neighbours are counted within 1.32 times the cation's usual distance to its three nearest anions, and their means are over the cations. The mean bond length averages each kind of bond's median. The formation energy is from the elements' crystals and molecules, whose runs had their own cutoff and k-meshes, with no correction. The electrons' responses are plain r²SCAN's. The spectrum is of independent electrons on a finer mesh, with the empty bands raised by HSE06's shift. Tauc's line is fitted where α is 30,000 to 200,000 per cm, and no gap is given where it ends well below the cells' lowest transitions. The index is at 633 nm, from ε∞ in a finite field, with that spectrum's dispersion.", "check_against_measurements": {"summary": "Against measurements on dense films and bulk glasses of oxides and oxynitrides, this method's mean error, and its root-mean-square error in a change, were: density 1% low and 5% (45 cases); Young's modulus 18% low and 21% (29 cases); index 1% high and 3% (34 cases); dielectric constant κ 3% low and 37% (76 cases); Tauc gap 13% low and 23% (31 cases, and 1 with no value). Over amorphous materials of all sorts, they were 1% high and 2% for 50 bond lengths, and 1% high and 13% for 53 coordination numbers. No formation energy or thermal conductivity was compared.", "properties": {"density": {"bar": "met", "least_change_taken_as_resolved": "12%"}, "Young's modulus": {"bar": "missed, with an error in a change of 21% (23% among films), against a bar of 11% and 64% for predicting no change", "least_change_taken_as_resolved": "26%"}, "refractive index": {"bar": "missed, with an error in a change of 4.1% among films, against a bar of 3.5% and 19% for predicting no change", "least_change_taken_as_resolved": "7%"}, "dielectric constant κ": {"bar": "missed, with an error in a change of 37% (45% among films), against a bar of 15% and 90% for predicting no change", "least_change_taken_as_resolved": "57%"}, "Tauc gap": {"bar": "missed, with an error in a change of 23%, against a bar of 9% and 39% for predicting no change", "least_change_taken_as_resolved": "26%"}, "mean bond length": {"bar": "missed, with an error in a change of 2.7% among films, against a bar of 2% and 22% for predicting no change", "least_change_taken_as_resolved": "4%"}, "mean coordination number": {"bar": "missed, with an error in a change of 13% (15% among films), against a bar of 10% and 69% for predicting no change", "least_change_taken_as_resolved": "17%"}}}, "known_limit": "In the comparison with measurements, five of nine films with much La or Zr had a calculated κ of 1.6 to 1.8 times the measured one, though two of LaLuO₃ had a third too little. So a rise in κ that comes from adding either may not be real.", "atoms_in_the_cell": {"Hf": 21, "O": 68, "Zr": 13}, "density_g_per_cm3": 7.693, "youngs_modulus_gpa": 145.922, "mean_coordination": 6.353, "mean_bond_length_angstrom": 2.114, "formation_energy_ev_per_atom": -3.685, "static_dielectric_constant": 18.646, "refractive_index": 2.107, "tauc_gap_ev": 5.106, "bulk_modulus_gpa": 131.15, "shear_modulus_gpa": 55.502, "electronic_dielectric_constant": 4.299, "hse06_gap_between_levels_at_gamma_ev": 5.011, "failures": [], "structure_from_the_learned_potential": {"cubic_cell_side_angstrom": 10.941, "positions_angstrom": {"Hf": [[5.164, 2.167, 6.017], [2.266, 8.062, 9.101], [10.126, 4.072, 0.955], [5.738, 9.88, 5.039], [5.548, 7.791, 7.777], [9.314, 7.864, 8.345], [6.478, 4.68, 8.535], [1.9, 6.514, 1.81], [4.657, 5.157, 3.491], [8.888, 3.212, 6.09], [1.972, 3.802, 10.259], [10.827, 7.206, 4.713], [3.771, 10.708, 7.809], [2.631, 0.316, 0.361], [5.554, 9.897, 10.309], [0.422, 1.213, 3.303], [3.048, 7.843, 5.287], [8.538, 0.602, 1.121], [10.815, 9.385, 0.521], [0.359, 9.98, 6.598], [1.039, 4.212, 4.102]], "O": [[8.033, 4.656, 7.252], [6.705, 5.303, 10.643], [3.849, 4.152, 10.674], [8.756, 1.617, 7.999], [5.379, 3.994, 1.902], [4.21, 6.658, 2.009], [3.23, 7.141, 7.355], [6.656, 8.205, 6.068], [9.271, 5.962, 0.922], [10.697, 5.635, 3.169], [9.453, 9.767, 7.524], [8.272, 3.997, 2.009], [2.796, 6.916, 10.767], [10.793, 3.611, 9.972], [6.711, 9.551, 3.23], [6.63, 2.999, 9.573], [8.583, 4.743, 4.778], [4.84, 3.344, 4.387], [4.404, 8.662, 3.918], [3.46, 1.583, 1.63], [1.773, 7.398, 3.708], [1.935, 4.894, 8.534], [6.653, 9.632, 8.511], [0.137, 2.999, 2.35], [3.261, 1.412, 6.783], [4.222, 8.866, 8.985], [4.395, 9.865, 1.099], [9.335, 0.726, 3.118], [1.704, 1.785, 10.235], [4.965, 3.616, 7.462], [9.315, 8.454, 10.293], [10.026, 0.252, 10.593], [1.122, 4.938, 0.733], [5.63, 0.336, 6.89], [8.883, 2.447, 0.2], [9.558, 5.929, 9.112], [10.561, 2.691, 4.962], [1.701, 9.555, 10.45], [6.662, 1.614, 1.708], [0.474, 0.894, 7.717], [0.923, 0.33, 5.192], [0.446, 7.563, 8.459], [9.492, 6.923, 6.536], [7.209, 7.204, 1.834], [3.775, 5.99, 5.157], [1.931, 2.319, 4.112], [5.801, 5.919, 6.786], [5.818, 7.918, 10.922], [2.028, 9.784, 7.828], [1.22, 8.237, 5.981], [7.179, 2.196, 5.981], [0.507, 5.54, 5.711], [5.054, 0.754, 4.346], [10.634, 3.381, 7.375], [0.502, 7.79, 1.391], [7.339, 7.093, 8.663], [6.46, 5.957, 3.973], [1.017, 0.006, 1.732], [10.328, 9.298, 4.839], [2.59, 4.875, 3.018], [4.832, 6.008, 8.941], [7.202, 10.559, 0.122], [7.741, 10.535, 5.39], [9.219, 9.622, 1.762], [8.806, 7.473, 4.077], [4.136, 0.373, 9.732], [2.333, 3.89, 6.028], [4.265, 9.236, 6.371]], "Zr": [[4.634, 5.924, 0.017], [3.579, 5.118, 7.067], [7.555, 6.279, 5.792], [8.745, 9.689, 3.757], [7.695, 0.067, 7.338], [5.436, 8.42, 2.133], [4.959, 2.009, 2.736], [6.926, 3.325, 0.564], [8.395, 5.827, 2.878], [1.326, 2.118, 6.248], [10.355, 1.747, 9.242], [7.908, 7.046, 10.869], [10.912, 5.338, 7.828]]}}, "structure_relaxed_by_dft": {"cubic_cell_side_angstrom": 10.914, "positions_angstrom": {"Hf": [[5.129, 2.164, 5.998], [2.253, 8.029, 9.068], [10.11, 4.065, 0.954], [5.717, 9.865, 5.027], [5.52, 7.774, 7.745], [9.258, 7.879, 8.316], [6.464, 4.677, 8.501], [1.901, 6.498, 1.805], [4.642, 5.149, 3.485], [8.872, 3.187, 6.088], [1.975, 3.793, 10.238], [10.807, 7.183, 4.72], [3.761, 10.676, 7.794], [2.633, 0.303, 0.356], [5.543, 9.863, 10.285], [0.427, 1.201, 3.293], [3.038, 7.826, 5.27], [8.523, 0.608, 1.127], [10.792, 9.367, 0.518], [0.358, 9.961, 6.588], [1.038, 4.196, 4.104]], "O": [[8.045, 4.648, 7.242], [6.7, 5.281, 10.595], [3.866, 4.128, 10.591], [8.765, 1.629, 7.942], [5.353, 4.004, 1.87], [4.197, 6.644, 2.005], [3.222, 7.13, 7.335], [6.635, 8.191, 6.04], [9.268, 5.947, 0.939], [10.674, 5.613, 3.174], [9.42, 9.763, 7.503], [8.254, 3.97, 2.002], [2.793, 6.886, 10.737], [10.772, 3.646, 9.926], [6.694, 9.53, 3.22], [6.638, 2.98, 9.517], [8.558, 4.715, 4.765], [4.836, 3.338, 4.366], [4.392, 8.644, 3.909], [3.429, 1.611, 1.604], [1.767, 7.379, 3.7], [1.925, 4.892, 8.52], [6.625, 9.618, 8.489], [0.144, 2.978, 2.34], [3.251, 1.403, 6.765], [4.203, 8.841, 8.968], [4.356, 9.839, 1.097], [9.313, 0.724, 3.11], [1.676, 1.78, 10.199], [4.944, 3.611, 7.441], [9.297, 8.443, 10.266], [9.996, 0.257, 10.569], [1.131, 4.916, 0.747], [5.601, 0.332, 6.858], [8.872, 2.449, 0.172], [9.484, 5.939, 9.148], [10.535, 2.677, 4.946], [1.693, 9.526, 10.41], [6.642, 1.612, 1.694], [0.482, 0.88, 7.698], [0.922, 0.319, 5.169], [0.42, 7.532, 8.445], [9.473, 6.897, 6.539], [7.19, 7.175, 1.832], [3.765, 5.977, 5.144], [1.934, 2.307, 4.106], [5.788, 5.895, 6.76], [5.803, 7.89, 10.888], [2.021, 9.75, 7.812], [1.216, 8.215, 5.979], [7.148, 2.184, 5.985], [0.512, 5.524, 5.722], [5.024, 0.756, 4.33], [10.628, 3.367, 7.355], [0.502, 7.77, 1.392], [7.314, 7.086, 8.627], [6.441, 5.939, 3.972], [1.018, 10.907, 1.719], [10.296, 9.266, 4.843], [2.585, 4.864, 3.014], [4.825, 6.004, 8.913], [7.189, 10.499, 0.158], [7.721, 10.512, 5.374], [9.204, 9.599, 1.763], [8.781, 7.442, 4.089], [4.125, 0.37, 9.711], [2.34, 3.874, 6.003], [4.252, 9.207, 6.358]], "Zr": [[4.634, 5.901, 0.02], [3.559, 5.109, 7.056], [7.544, 6.262, 5.776], [8.718, 9.646, 3.752], [7.664, 0.099, 7.311], [5.423, 8.4, 2.13], [4.936, 2.009, 2.719], [6.914, 3.316, 0.543], [8.375, 5.801, 2.88], [1.329, 2.107, 6.234], [10.349, 1.759, 9.23], [7.914, 7.014, 10.836], [10.843, 5.329, 7.856]]}}, "run_times": ["melt and quench on the learned potential PET-MAD-S 1.6 (with VASP's single points, to correct its pressure), 6 runs (99 to 102 atoms): 3,705 to 11,512 s each on 4 vCPUs (AMD EPYC, Intel Xeon).", "r²SCAN+rVV10 relaxation in VASP, 6 runs (99 to 102 atoms): 249 to 1,099 s each on 16 vCPUs (AMD EPYC, Intel Xeon).", "r²SCAN response to a field in VASP, 4 runs (99 to 102 atoms): 1,179 to 2,347 s each on 16 vCPUs (AMD EPYC, Intel Xeon).", "r²SCAN+rVV10 force constants in VASP, 4 runs (99 to 102 atoms): 622 to 971 s each on 16 vCPUs (AMD EPYC, Intel Xeon).", "r²SCAN+rVV10 elastic constants in VASP, 6 runs (99 to 102 atoms): 743 to 1,573 s each on 16 vCPUs (AMD EPYC, Intel Xeon).", "HSE06 levels in VASP, 4 runs (99 to 102 atoms): 200 to 284 s each on 16 vCPUs (AMD EPYC).", "r²SCAN optical spectrum in VASP, 4 runs (99 to 102 atoms): 529 to 824 s each on 16 vCPUs (AMD EPYC, Intel Xeon)."]}